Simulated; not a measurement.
{"material": "amorphous SiO₂/largely crystalline HfO₂ with an oxide layer of Po", "family": "dipole layers between amorphous silica and largely crystalline hafnia", "design": {"dopant": "Po", "codopant": null, "share": 50}, "added_cations_1e14_per_cm2": {"Po": 7.26}, "method": "Learned potentials made this structure. NEP89 quenched the two films, and PET-MAD relaxed them, and then, with every mass set to 25 u, melted the middle of the stack at 5000 K, held it at 3200 K for 4.5 ps, cooled it to 1400 K in 9 ps and then to 100 K, and relaxed it. r²SCAN at 500 eV (PAW, Γ point, dipole correction) then relaxed it for up to 12 steps, towards 0.12 eV/Å. Atoms tagged 0 stayed where the potentials put them, and those tagged 2 moved as one body. The undoped stacks' and crystalline oxides' values were calculated beforehand in the DFT code, with the same PAW files. A threshold shift is the vacuum step of a blank, which is the same stack with a layer of HfO₂, less this stack's.", "check_against_measurements": "This method missed its check: for six elements, differences between mean shifts were 0.32 V off, where 0.25 was allowed and predicting no change gives 0.44. That supports a large change's direction, and not its size. The other quantities are unchecked. No measured shift was compared for Po.", "limits": "There is no silicon channel, gate metal or fixed charge, and the layer was put at the interface by hand. The potentials have no explicit long-range electrostatics. PET-MAD's energies favour large dipoles more than r²SCAN's do, so it probably exaggerates differences between layers. The slab's free faces can set its gap. The melt's height is fixed by an assumed volume for each oxide, which the added thickness mostly repeats.", "note": "This is one small glass. Its step scatters from glass to glass by 0.6 to 1.2 V, depending on the layer, so only the mean of many is a prediction. A state's shares are as the DFT code divides it among the atoms, and another division would give other shares.", "zero_of_the_shifts": "The blank only adds HfO₂ to HfO₂, which should shift nothing, yet its vacuum step lies 0.26 ± 0.05 V from that of the stack with no layer, for an unknown cause. So the zero of these shifts is unsure by about that much, and those from the blank were mostly more negative than the measured ones.", "threshold_shift_of_all_cells_V": {"mean": -0.785, "standard_error": 0.059, "cells": 126, "mean_from_the_stack_with_no_layer": -0.517}, "r2SCAN": {"vacuum_step_hafnia_less_silica_eV": 0.217, "slab_gap_eV": 2.608, "highest_filled_state_shares": {"Si": 0.0, "O": 0.95, "Hf": 0.05, "Po": 0.0}, "lowest_empty_state_shares": {"Si": 0.03, "O": 0.46, "Hf": 0.0, "Po": 0.51}, "threshold_shift_V": -1.179, "largest_force_left_eV_per_angstrom": 0.117, "dopants": {"Po": {"effective_coordination_number": 3.84, "oxygen_bond_angstrom": 2.079, "share_of_its_oxygens_on_Si": 0.32, "share_of_its_oxygens_on_Hf": 0.48}}, "Si_O_Si_bridges": 43, "oxygens_on_one_Si": 10, "O_O_bonds": 0}, "structure_from_the_learned_potentials": {"cell_angstrom": [10.5, 10.5, 30.0], "elements": "Si O Si O O Si Si O Si O O O O Si O Si O O O O Si O Si O O Si Si Si O O O O Si O O Si O O O Si O O O Si O Si O O O O O O O Si Si O O O O O O O Si Si Si O Si O O Si O O Hf Hf Hf Hf Hf O O O Hf Hf O Hf Hf O O O O O O Hf O O O O O O Hf Hf O Hf O O O O O O Hf O O O Hf O Hf O Hf Hf O O O O O Hf O Hf O O O O O Hf Hf O Hf Hf O O O O O O O O O O Po O Po O O O O Po Po Po O O O O Po O Po O O Po O O", "tags": "111100101001000000000101111000010101001010100010101100110001111111110011222122222111221121121212111112121112121222121121221212121221122121112122111111111111111111111111", "positions_angstrom": [[7.176, 4.785, 9.264], [8.158, 0.646, 14.589], [1.244, 1.492, 11.673], [8.841, 2.65, 18.893], [0.617, 8.298, 5.936], [5.634, 7.336, 8.616], [4.926, 3.26, 10.967], [6.863, 6.361, 9.066], [8.009, 1.86, 15.677], [8.092, 10.269, 8.012], [0.619, 5.64, 6.071], [4.921, 7.997, 9.879], [3.835, 1.949, 5.445], [0.667, 4.243, 6.901], [4.625, 6.351, 7.79], [8.202, 0.136, 6.417], [4.425, 3.103, 7.687], [7.179, 9.641, 5.605], [0.771, 4.534, 8.5], [8.822, 2.155, 8.646], [4.677, 1.736, 8.525], [5.969, 4.059, 10.044], [8.435, 2.931, 7.279], [2.385, 8.902, 10.067], [5.599, 2.548, 12.295], [2.973, 5.646, 11.562], [8.78, 9.713, 14.176], [1.352, 7.004, 6.531], [7.817, 1.752, 6.294], [5.42, 7.312, 5.444], [9.778, 3.491, 6.579], [8.349, 6.836, 11.791], [3.579, 0.453, 6.088], [1.182, 3.111, 11.767], [2.006, 3.444, 6.469], [3.729, 8.446, 10.885], [9.753, 10.49, 5.937], [1.272, 7.04, 8.165], [3.553, 7.124, 11.847], [5.799, 8.831, 6.01], [4.359, 9.555, 11.842], [2.869, 7.014, 5.983], [8.749, 9.726, 18.903], [7.788, 0.97, 9.06], [6.238, 1.427, 8.849], [0.658, 9.84, 6.433], [8.465, 4.678, 10.229], [2.009, 0.063, 5.879], [10.5, 6.268, 10.403], [0.725, 9.852, 8.042], [8.076, 0.506, 10.556], [8.57, 9.55, 12.546], [3.978, 0.544, 7.666], [3.627, 3.347, 6.291], [9.281, 5.624, 11.262], [1.487, 0.89, 10.157], [5.976, 8.555, 7.603], [4.214, 4.76, 5.692], [7.401, 4.099, 7.802], [2.37, 1.037, 12.701], [0.982, 1.27, 15.659], [4.15, 2.166, 10.044], [0.803, 4.189, 12.937], [1.102, 5.895, 9.29], [9.323, 10.369, 11.374], [4.046, 4.426, 11.724], [1.133, 9.88, 9.627], [2.386, 4.255, 16.971], [4.566, 9.791, 5.527], [4.319, 6.324, 6.187], [10.237, 0.996, 12.073], [2.509, 5.636, 10.028], [6.758, 4.328, 23.024], [9.345, 2.575, 24.123], [4.095, 9.578, 24.116], [2.496, 0.719, 19.202], [9.347, 9.575, 24.12], [8.198, 0.829, 24.548], [5.349, 6.076, 22.54], [2.627, 6.077, 22.735], [1.511, 4.328, 23.027], [5.074, 6.071, 20.375], [3.963, 4.33, 20.642], [10.329, 2.585, 20.354], [9.344, 6.074, 24.122], [5.389, 4.331, 24.499], [9.157, 7.832, 16.988], [6.357, 5.801, 18.831], [0.138, 7.83, 24.489], [6.461, 7.885, 20.748], [6.316, 2.656, 18.982], [1.511, 7.828, 23.019], [9.206, 0.884, 20.648], [8.197, 4.328, 24.551], [9.222, 7.783, 20.395], [0.138, 4.324, 24.497], [4.284, 2.118, 14.959], [1.215, 0.885, 20.827], [5.051, 9.524, 20.417], [2.527, 4.342, 19.128], [0.235, 6.89, 14.729], [6.76, 7.823, 23.021], [10.272, 9.445, 10.431], [2.624, 2.58, 22.739], [6.499, 0.797, 20.879], [2.128, 7.574, 17.055], [2.923, 0.476, 17.106], [0.1, 2.57, 22.541], [10.274, 9.635, 20.381], [7.879, 6.074, 22.729], [8.902, 5.849, 18.812], [5.345, 2.586, 22.54], [6.761, 0.828, 23.021], [2.624, 9.579, 22.727], [7.68, 0.963, 19.174], [5.387, 0.83, 24.488], [4.979, 2.547, 20.464], [10.325, 5.995, 20.43], [8.198, 7.821, 24.548], [7.38, 1.152, 16.982], [7.874, 2.58, 22.734], [2.948, 7.832, 24.546], [6.014, 10.114, 18.614], [4.095, 2.58, 24.125], [1.18, 7.847, 20.879], [1.509, 0.828, 23.021], [1.178, 5.995, 19.029], [2.948, 0.826, 24.546], [1.256, 4.197, 20.825], [0.097, 9.579, 22.535], [5.389, 7.828, 24.492], [0.685, 3.002, 16.453], [7.648, 4.27, 19.371], [2.947, 4.331, 24.556], [4.096, 6.078, 24.125], [2.438, 7.735, 19.222], [5.347, 9.574, 22.532], [3.552, 9.451, 19.027], [3.541, 2.502, 18.955], [6.469, 4.331, 20.972], [0.104, 6.073, 22.542], [2.575, 9.394, 14.503], [0.138, 0.823, 24.495], [7.871, 9.575, 22.739], [10.285, 9.569, 14.577], [7.891, 8.326, 14.548], [1.944, 6.015, 15.805], [3.937, 0.763, 20.705], [1.284, 9.822, 16.067], [0.975, 3.8, 14.472], [9.251, 2.776, 16.078], [0.14, 5.186, 16.629], [7.009, 2.992, 14.984], [6.806, 7.518, 12.936], [5.322, 3.592, 14.096], [3.955, 0.122, 13.662], [6.479, 5.847, 13.887], [1.854, 5.421, 12.68], [0.988, 2.574, 18.573], [3.647, 6.071, 18.862], [9.121, 6.282, 15.735], [1.062, 9.617, 18.86], [7.873, 7.749, 18.797], [5.223, 9.925, 15.505], [9.822, 4.767, 12.529], [5.068, 0.735, 16.967], [3.932, 7.753, 20.718], [9.197, 4.298, 20.766]]}, "structure_after_r2SCAN": {"cell_angstrom": [10.5, 10.5, 30.0], "elements": "Si O Si O O Si Si O Si O O O O Si O Si O O O O Si O Si O O Si Si Si O O O O Si O O Si O O O Si O O O Si O Si O O O O O O O Si Si O O O O O O O Si Si Si O Si O O Si O O Hf Hf Hf Hf Hf O O O Hf Hf O Hf Hf O O O O O O Hf O O O O O O Hf Hf O Hf O O O O O O Hf O O O Hf O Hf O Hf Hf O O O O O Hf O Hf O O O O O Hf Hf O Hf Hf O O O O O O O O O O Po O Po O O O O Po Po Po O O O O Po O Po O O Po O O", "tags": "111100101001000000000101111000010101001010100010101100110001111111110011222122222111221121121212111112121112121222121121221212121221122121112122111111111111111111111111", "positions_angstrom": [[7.154, 4.777, 9.264], [7.978, 0.562, 14.444], [1.182, 1.504, 11.609], [8.688, 2.369, 18.792], [0.617, 8.298, 5.936], [5.634, 7.336, 8.616], [4.905, 3.253, 10.967], [6.863, 6.361, 9.066], [7.855, 1.686, 15.627], [8.092, 10.269, 8.012], [0.619, 5.64, 6.071], [4.914, 7.975, 9.886], [3.835, 1.949, 5.445], [0.667, 4.243, 6.901], [4.625, 6.351, 7.79], [8.202, 0.136, 6.417], [4.425, 3.103, 7.687], [7.179, 9.641, 5.605], [0.771, 4.534, 8.5], [8.822, 2.155, 8.646], [4.677, 1.736, 8.525], [5.932, 4.066, 10.03], [8.435, 2.931, 7.279], [2.388, 8.924, 10.088], [5.581, 2.566, 12.295], [2.932, 5.626, 11.573], [8.605, 9.604, 14.122], [1.352, 7.004, 6.531], [7.817, 1.752, 6.294], [5.42, 7.312, 5.444], [9.778, 3.491, 6.579], [8.264, 6.787, 11.78], [3.579, 0.453, 6.088], [1.078, 3.121, 11.669], [2.006, 3.444, 6.469], [3.724, 8.433, 10.901], [9.753, 10.49, 5.937], [1.272, 7.04, 8.165], [3.538, 7.097, 11.852], [5.799, 8.831, 6.01], [4.401, 9.483, 11.89], [2.869, 7.014, 5.983], [8.498, 9.429, 18.84], [7.788, 0.97, 9.06], [6.238, 1.427, 8.849], [0.658, 9.84, 6.433], [8.44, 4.64, 10.222], [2.009, 0.063, 5.879], [10.444, 6.264, 10.383], [0.725, 9.852, 8.042], [8.07, 0.485, 10.544], [8.55, 9.455, 12.482], [3.978, 0.544, 7.666], [3.627, 3.347, 6.291], [9.231, 5.61, 11.252], [1.416, 0.908, 10.09], [5.976, 8.555, 7.603], [4.214, 4.76, 5.692], [7.401, 4.099, 7.802], [2.355, 1.064, 12.572], [0.867, 1.043, 15.697], [4.144, 2.15, 10.038], [0.736, 4.141, 12.902], [1.068, 5.899, 9.293], [9.304, 10.323, 11.362], [3.996, 4.404, 11.698], [1.118, 9.874, 9.623], [2.258, 4.014, 16.892], [4.566, 9.791, 5.527], [4.319, 6.324, 6.187], [10.212, 0.952, 12.063], [2.463, 5.655, 10.043], [6.55, 4.046, 22.917], [9.138, 2.293, 24.016], [3.888, 9.295, 24.009], [2.309, 0.47, 19.122], [9.14, 9.293, 24.013], [7.991, 0.546, 24.441], [5.141, 5.794, 22.433], [2.42, 5.795, 22.628], [1.304, 4.046, 22.92], [4.898, 5.776, 20.274], [3.77, 4.048, 20.549], [10.141, 2.313, 20.28], [9.137, 5.792, 24.015], [5.182, 4.049, 24.392], [9.03, 7.596, 16.924], [6.19, 5.524, 18.728], [-0.069, 7.548, 24.382], [6.284, 7.627, 20.577], [6.14, 2.379, 18.855], [1.304, 7.546, 22.912], [9.009, 0.614, 20.567], [7.99, 4.046, 24.444], [9.022, 7.493, 20.298], [-0.069, 4.041, 24.39], [4.024, 2.07, 14.801], [1.016, 0.617, 20.716], [4.837, 9.266, 20.331], [2.35, 4.058, 19.056], [0.224, 6.752, 14.709], [6.553, 7.541, 22.914], [10.265, 9.413, 10.414], [2.417, 2.298, 22.632], [6.293, 0.521, 20.761], [2.042, 7.358, 16.988], [2.858, 0.195, 17.037], [-0.107, 2.288, 22.434], [10.067, 9.359, 20.262], [7.672, 5.792, 22.622], [8.728, 5.573, 18.705], [5.138, 2.304, 22.433], [6.554, 0.546, 22.914], [2.417, 9.296, 22.621], [7.52, 0.692, 19.089], [5.18, 0.547, 24.381], [4.812, 2.277, 20.367], [10.134, 5.72, 20.325], [7.991, 7.539, 24.441], [7.282, 0.884, 16.9], [7.666, 2.298, 22.627], [2.741, 7.55, 24.439], [5.768, 9.904, 18.477], [3.888, 2.297, 24.018], [0.979, 7.606, 20.744], [1.302, 0.546, 22.914], [1.009, 5.716, 18.935], [2.74, 0.544, 24.44], [1.058, 3.915, 20.721], [-0.11, 9.297, 22.428], [5.181, 7.546, 24.385], [0.534, 2.798, 16.404], [7.488, 3.99, 19.267], [2.74, 4.049, 24.449], [3.889, 5.796, 24.018], [2.282, 7.43, 19.145], [5.14, 9.292, 22.426], [3.317, 9.182, 18.984], [3.396, 2.228, 18.833], [6.274, 4.04, 20.85], [-0.104, 5.791, 22.435], [2.392, 9.312, 14.391], [-0.069, 0.541, 24.388], [7.664, 9.293, 22.632], [10.042, 9.403, 14.696], [7.658, 8.242, 14.433], [1.848, 5.776, 15.785], [3.737, 0.51, 20.616], [1.16, 9.585, 16.046], [0.885, 3.652, 14.404], [9.1, 2.623, 15.965], [0.008, 4.997, 16.564], [6.753, 2.814, 15.081], [6.666, 7.447, 12.822], [5.185, 3.504, 14.104], [3.806, 0.065, 13.674], [6.29, 5.782, 13.725], [1.824, 5.363, 12.696], [0.832, 2.345, 18.474], [3.487, 5.782, 18.756], [9.075, 6.128, 15.642], [0.817, 9.447, 18.686], [7.65, 7.438, 18.734], [5.107, 9.855, 15.379], [9.771, 4.771, 12.526], [4.937, 0.581, 16.931], [3.758, 7.456, 20.626], [8.997, 4.022, 20.678]]}, "run_times": ["melt and quench of 2 cells with the learned potential PET-MAD, 64 runs (168 atoms): 2,073 to 5,626 s each on 4 vCPUs (AMD EPYC, Intel Xeon).", "r²SCAN relaxation, 128 runs (168 atoms): 518 to 2,267 s each on 16 vCPUs (AMD EPYC, Intel Xeon).", "HSE06 single point, 4 runs (168 atoms): 678 to 897 s each on 16 vCPUs (AMD EPYC)."]}